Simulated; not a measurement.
{"material": "amorphous C₇₁H₂₉ at 2.813 g/cm³", "family": "covalent amorphous films", "design": {"base": "C", "second": "H", "second_percent": 29, "third": null, "third_percent": 0, "fourth": null, "fourth_percent": 0, "packing": 100}, "nominal_atomic_percent": {"C": 71.0, "H": 29.0}, "method": "One cell of this glass, which learned potentials quenched from the melt and DFT then relaxed. One cell's values scatter about the glass's. Springs hindered gas molecules from forming while it was hot, and where there is Si they also hinder any O from bonding to C or H. The density is an input. So fast a quench leaves far more dangling bonds than a real film has, and the composition may really crystallise or unmix. VASP then calculated the cells in r²SCAN+rVV10 at one k-point, without spin. A cell counts as relaxed if no force is over 0.15 eV/Å. A learned potential proposes how the ions follow a strain or a field, and directions in which it slides are pinned. That can leave one cell's modulus a fifth too high. The moduli are Voigt's averages, an upper bound. Neighbours are counted within 0.4 Å of the sum of their covalent radii but not across four-membered rings, and their means are over the atoms other than hydrogen. The mean bond length averages each kind of bond's median, and leaves out bonds to hydrogen. The formation energy is from the elements' crystals and molecules, whose runs had their own cutoff and k-meshes, with no correction. The electrons' responses are plain r²SCAN's. The spectrum is of independent electrons on a finer mesh, with the empty bands raised by HSE06's shift. The index is at 633 nm, from ε∞ in a finite field, with that spectrum's dispersion. A defect's absorption can pull a cell's index below √ε∞.", "check_against_measurements": {"summary": "Against measurements on deposited films, at their measured densities, this method's mean error, and its root-mean-square error in a change, were: Young's modulus 15% high and 31% (9 cases, and 4 with no value); index 31% high and 76% (10 cases, and 7 with no value); dielectric constant κ 4% low and 23% (13 cases, and 1 with no value). Over amorphous materials of all sorts, they were 1% high and 2% for 50 bond lengths, and 1% high and 13% for 53 coordination numbers. The index did no better than predicting no change. No formation energy or thermal conductivity was compared.", "properties": {"Young's modulus": {"bar": "missed, with an error in a change of 31%, against a bar of 22% and 143% for predicting no change", "least_change_taken_as_resolved": "37%"}, "dielectric constant κ": {"bar": "missed, with an error in a change of 23%, against a bar of 15% and 40% for predicting no change", "least_change_taken_as_resolved": "27%"}, "mean bond length": {"bar": "missed, with an error in a change of 2.7% among films, against a bar of 2% and 22% for predicting no change", "least_change_taken_as_resolved": "4%"}, "mean coordination number": {"bar": "missed, with an error in a change of 13% (15% among films), against a bar of 10% and 69% for predicting no change", "least_change_taken_as_resolved": "17%"}}, "failed": {"refractive index": "an error in a change of 76%, against a bar of 3.5% and 18% for predicting no change"}}, "atoms_in_the_cell": {"C": 88, "H": 36}, "density_g_per_cm3": 2.813, "youngs_modulus_gpa": 536.523, "mean_coordination": 3.716, "mean_bond_length_angstrom": 1.493, "formation_energy_ev_per_atom": 0.382, "pressure_gpa": 31.841, "bulk_modulus_gpa": 338.763, "shear_modulus_gpa": 217.034, "failures": [], "structure_from_the_learned_potential": {"cubic_cell_side_angstrom": 8.642, "positions_angstrom": {"C": [[6.528, 3.572, 3.132], [5.435, 5.53, 1.875], [8.548, 1.559, 3.262], [1.603, 1.043, 8.526], [4.585, 0.039, 4.965], [4.632, 6.799, 8.482], [3.186, 1.896, 1.494], [2.25, 2.108, 5.461], [1.782, 4.949, 6.51], [1.092, 4.315, 2.411], [4.122, 3.622, 7.555], [6.203, 0.089, 6.72], [8.078, 1.303, 7.537], [1.208, 2.498, 6.431], [8.631, 7.899, 6.392], [5.754, 8.034, 2.42], [0.537, 0.99, 0.909], [1.699, 6.332, 2.514], [2.692, 4.516, 3.687], [2.078, 5.867, 0.119], [6.026, 8.462, 1.038], [4.077, 0.819, 3.851], [7.574, 8.621, 7.23], [0.563, 5.608, 4.485], [3.561, 4.784, 4.633], [8.32, 8.459, 5.06], [3.066, 5.184, 0.963], [2.491, 4.99, 2.294], [0.59, 3.9, 8.415], [7.968, 1.642, 0.349], [5.607, 2.208, 0.919], [2.275, 1.524, 2.483], [6.21, 2.116, 3.523], [4.475, 2.044, 1.835], [6.302, 5.165, 6.416], [7.02, 8.13, 4.513], [4.477, 5.474, 0.644], [6.763, 6.66, 4.664], [1.842, 0.791, 4.744], [7.063, 5.611, 0.079], [6.374, 1.833, 4.978], [2.048, 7.282, 0.313], [7.156, 4.294, 4.262], [2.819, 3.271, 8.112], [3.516, 1.812, 6.098], [4.918, 4.504, 8.218], [5.288, 4.391, 2.87], [0.402, 0.75, 4.446], [8.322, 6.459, 6.699], [7.881, 6.146, 2.361], [7.732, 5.702, 3.901], [7.018, 8.404, 3.055], [6.977, 6.241, 6.066], [0.702, 5.328, 0.31], [4.699, 8.188, 0.415], [6.308, 4.722, 7.812], [5.962, 4.31, 5.255], [0.893, 1.295, 7.22], [6.796, 5.714, 1.388], [6.727, 1.249, 1.202], [1.619, 3.66, 7.315], [4.775, 1.948, 3.261], [5.094, 6.742, 2.711], [1.545, 6.674, 3.994], [2.963, 5.49, 5.812], [8.333, 3.107, 0.381], [5.296, 6.404, 4.168], [4.323, 7.211, 4.961], [5.766, 2.898, 5.841], [2.351, 8.36, 5.703], [3.651, 0.366, 6.108], [1.23, 4.363, 3.893], [2.745, 6.926, 5.056], [0.493, 5.536, 1.856], [7.144, 1.219, 2.744], [8.105, 7.661, 2.384], [2.8, 1.907, 0.091], [1.319, 8.457, 6.773], [8.316, 6.183, 8.23], [1.839, 8.272, 8.121], [6.019, 0.381, 5.276], [4.96, 4.927, 4.277], [1.887, 7.567, 1.732], [4.447, 2.778, 6.46], [0.483, 5.378, 5.975], [0.594, 8.327, 1.864], [2.749, 0.927, 3.62], [0.904, 1.241, 2.249]], "H": [[7.519, 8.1, 8.156], [8.595, 2.606, 3.495], [2.081, 5.643, 7.544], [7.427, 1.913, 5.205], [8.452, 7.132, 0.085], [5.31, 2.04, 8.535], [7.817, 3.67, 1.122], [4.006, 8.549, 7.001], [4.472, 0.227, 8.272], [2.668, 8.18, 2.153], [0.931, 3.481, 4.408], [6.863, 3.784, 7.884], [3.939, 8.358, 1.151], [3.6, 1.406, 8.219], [2.835, 3.985, 0.429], [1.029, 7.601, 3.969], [4.019, 6.894, 2.61], [5.677, 7.825, 6.926], [1.003, 3.346, 1.979], [3.754, 5.614, 6.531], [7.932, 3.698, 4.704], [2.438, 2.855, 4.73], [6.44, 2.928, 6.686], [5.95, 3.231, 0.922], [7.599, 2.059, 6.948], [0.304, 2.785, 5.9], [5.559, 6.684, 7.952], [7.199, 3.563, 2.302], [4.27, 2.757, 3.789], [6.742, 7.757, 0.661], [4.971, 0.073, 2.801], [4.585, 6.96, 5.982], [4.481, 3.813, 2.466], [5.733, 0.883, 7.284], [3.862, 6.779, 7.731], [8.479, 4.518, 6.13]]}}, "structure_relaxed_by_dft": {"cubic_cell_side_angstrom": 8.642, "positions_angstrom": {"C": [[6.532, 3.567, 3.138], [5.451, 5.534, 1.884], [8.577, 1.563, 3.27], [1.593, 1.008, 8.549], [4.594, 0.032, 4.935], [4.647, 6.804, 8.463], [3.239, 1.869, 1.447], [2.226, 2.132, 5.538], [1.761, 4.993, 6.539], [1.071, 4.31, 2.422], [4.076, 3.663, 7.551], [6.206, 0.075, 6.698], [8.076, 1.276, 7.561], [1.169, 2.514, 6.466], [0.007, 7.886, 6.379], [5.752, 8.041, 2.406], [0.56, 0.976, 1.009], [1.707, 6.333, 2.519], [2.692, 4.457, 3.7], [2.132, 5.852, 0.185], [6.037, 8.463, 1.02], [4.064, 0.836, 3.832], [7.58, 8.6, 7.213], [0.564, 5.596, 4.484], [3.556, 4.778, 4.645], [8.338, 8.445, 5.041], [3.086, 5.302, 1.025], [2.497, 4.867, 2.292], [0.575, 3.915, 8.432], [7.986, 1.624, 0.366], [5.648, 2.223, 0.892], [2.298, 1.646, 2.491], [6.227, 2.108, 3.518], [4.504, 2.054, 1.795], [6.298, 5.161, 6.422], [7.033, 8.12, 4.498], [4.494, 5.516, 0.675], [6.765, 6.646, 4.667], [1.85, 0.821, 4.758], [7.076, 5.606, 0.1], [6.386, 1.822, 4.976], [2.102, 7.279, 0.281], [7.152, 4.289, 4.271], [2.784, 3.271, 8.159], [3.523, 1.826, 6.124], [4.883, 4.52, 8.234], [5.29, 4.389, 2.87], [0.424, 0.733, 4.432], [8.319, 6.446, 6.693], [7.89, 6.126, 2.404], [7.734, 5.687, 3.902], [7.014, 8.399, 3.04], [6.963, 6.243, 6.076], [0.725, 5.338, 0.347], [4.709, 8.189, 0.396], [6.288, 4.728, 7.833], [5.955, 4.303, 5.265], [0.883, 1.286, 7.241], [6.819, 5.707, 1.412], [6.743, 1.249, 1.2], [1.573, 3.66, 7.335], [4.792, 1.953, 3.238], [5.099, 6.741, 2.71], [1.563, 6.662, 3.99], [2.963, 5.507, 5.802], [8.342, 3.095, 0.392], [5.303, 6.394, 4.165], [4.337, 7.204, 4.942], [5.794, 2.885, 5.869], [2.365, 8.375, 5.685], [3.692, 0.381, 6.06], [1.216, 4.343, 3.905], [2.758, 6.922, 5.045], [0.51, 5.542, 1.883], [7.168, 1.213, 2.738], [8.09, 7.644, 2.359], [2.812, 1.854, 0.058], [1.334, 8.474, 6.759], [8.333, 6.168, 8.228], [1.851, 8.263, 8.105], [6.03, 0.37, 5.255], [4.951, 4.918, 4.276], [1.843, 7.571, 1.706], [4.444, 2.796, 6.468], [0.464, 5.373, 5.955], [0.476, 8.221, 1.687], [2.758, 1.013, 3.647], [0.973, 1.556, 2.248]], "H": [[7.499, 8.058, 8.12], [8.511, 2.58, 3.623], [1.963, 5.67, 7.414], [7.441, 1.879, 5.204], [8.477, 7.126, 0.065], [5.357, 2.076, 8.499], [7.858, 3.625, 1.179], [4.025, 8.57, 6.973], [4.483, 0.234, 8.258], [2.539, 8.261, 2.174], [0.923, 3.453, 4.415], [6.82, 3.781, 7.955], [3.94, 8.351, 1.126], [3.578, 1.362, 8.139], [2.71, 3.813, 0.432], [1.05, 7.591, 3.954], [4.02, 6.883, 2.604], [5.67, 7.817, 6.906], [0.854, 3.361, 1.999], [3.737, 5.626, 6.539], [7.92, 3.697, 4.728], [2.457, 2.894, 4.817], [6.498, 2.937, 6.686], [6.011, 3.238, 0.94], [7.584, 2.04, 6.992], [0.261, 2.773, 5.923], [5.551, 6.675, 7.903], [7.21, 3.575, 2.313], [4.319, 2.782, 3.76], [6.742, 7.76, 0.637], [4.985, 0.082, 2.729], [4.592, 6.961, 5.969], [4.479, 3.823, 2.46], [5.742, 0.877, 7.261], [3.847, 6.773, 7.738], [8.472, 4.504, 6.101]]}}, "run_times": ["melt and quenches on learned NEPs in LAMMPS, and an anneal on PET-MAD-S 1.6, 6 runs (124 to 125 atoms): 8,427 to 10,333 s each on 4 vCPUs (AMD EPYC).", "r²SCAN+rVV10 relaxation in VASP, 6 runs (124 to 125 atoms): 251 to 1,574 s each on 16 vCPUs (AMD EPYC, Intel Xeon).", "r²SCAN response to a field in VASP, with no result, 3 runs: 74 to 193 s each on 16 vCPUs (AMD EPYC).", "r²SCAN+rVV10 elastic constants in VASP, 6 runs (124 to 125 atoms): 395 to 2,418 s each on 16 vCPUs (AMD EPYC, Intel Xeon).", "HSE06 levels in VASP, 4 runs (124 to 125 atoms): 230 to 1,165 s each on 16 vCPUs (AMD EPYC, Intel Xeon).", "r²SCAN optical spectrum in VASP, 4 runs (124 to 125 atoms): 338 to 447 s each on 16 vCPUs (AMD EPYC).", "r²SCAN response to a field in VASP (125 atoms): 1,429 s on 16 vCPUs (AMD EPYC).", "r²SCAN+rVV10 force constants in VASP (125 atoms): 247 s on 16 vCPUs (Intel Xeon)."]}